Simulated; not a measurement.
{"formula": "AcCuIrO5", "space_group": "P-1", "property": "magnetic ordering temperature, exchange couplings and magnons", "method": {"name": "r²SCAN linear response, with a classical Monte Carlo", "program": "The DFT code and UppASD 6.0.2"}, "notes": ["These values belong to the calculated collinear order, which may well not be the real one, and another order would have others.", "The spins are turned slightly, with all the electrons free to relax, and the energy is mapped on E = −Σ J e·e over pairs of unit vectors, so a positive J favours parallel spins.", "The response leaves out the U with which the crystal was relaxed.", "The model leaves out anisotropy, which can hold a collinear order against a small gain.", "The Curie–Weiss temperature is much rougher than an ordering temperature, and can have the wrong sign where couplings compete.", "A coupling's neighbours are the number of such pairs that an atom of its first site has, on average.", "An element's sites are numbered as they come in the structure.", "The values leave out spin–orbit coupling.", "The remaining notes are on the crystal's structure and ground state.", "The magnetic orders were compared without spin–orbit coupling, which is strong on Ir, and can change which is lowest.", "r²SCAN+U can choose the wrong magnetic order, or give one to a crystal that really has none.", "Where Cu is beyond divalent, the gap and the moments can be false: r²SCAN with a U gave both to LaCuO₃, whose films are paramagnetic metals (Wang et al., arXiv:2504.07369, 2025).", "With a U, an order of the d orbitals can distort a crystal far more than it really does."], "caution": "Some of these results are doubtful; see the notes after them.", "structure": {"cell": {"a": 5.368, "b": 5.892, "c": 7.058, "alpha": 98.06, "beta": 93.35, "gamma": 112.78}, "sites": [["Cu", "2i", 0.4177, 0.8095, 0.3081], ["Ac", "2i", 0.3145, 0.6276, 0.7807], ["Ir", "1a", 0, 0, 0], ["Ir", "1b", 0, 0, 0.5], ["O", "2i", 0.0915, 0.7208, 0.4268], ["O", "2i", 0.183, 0.0268, 0.7609], ["O", "2i", 0.2197, 0.3534, 0.0809], ["O", "2i", 0.2936, 0.9081, 0.0952], ["O", "2i", 0.3782, 0.2383, 0.4849]], "relaxed_in": "r²SCAN+U (U = 3 eV on Cu)", "starting_structure": "a calculated one from the Alexandria database"}, "values": {"neel_temperature_K": null, "mean_field_temperature_K": null, "curie_weiss_temperature_K": -148, "model_keeps_the_order": false, "magnon_bandwidth_meV": null, "mean_spins_with_what_they_induce_μB": {"Cu": 0.75, "Ir2": 1.48, "Ir1": 1.86}, "chief_couplings": [{"pair": "Cu–Ir2", "distance_Å": 3.04, "neighbours": 1, "spins": "parallel", "J_meV": 4.1}, {"pair": "Cu–Ir2", "distance_Å": 3.16, "neighbours": 1, "spins": "opposed", "J_meV": -28.9}, {"pair": "Cu–Cu", "distance_Å": 3.1, "neighbours": 1, "spins": "opposed", "J_meV": 0.8}, {"pair": "Cu–Cu", "distance_Å": 6.32, "neighbours": 1, "spins": "parallel", "J_meV": 16.6}, {"pair": "Ir2–Ir1", "distance_Å": 3.53, "neighbours": 2, "spins": "opposed", "J_meV": -13.2}, {"pair": "Ir2–Ir1", "distance_Å": 6.59, "neighbours": 2, "spins": "parallel", "J_meV": -2.0}, {"pair": "Ir2–Ir1", "distance_Å": 6.59, "neighbours": 2, "spins": "parallel", "J_meV": 0.7}, {"pair": "Cu–Ir1", "distance_Å": 3.62, "neighbours": 1, "spins": "parallel", "J_meV": 4.9}, {"pair": "Cu–Ir1", "distance_Å": 3.81, "neighbours": 1, "spins": "opposed", "J_meV": -1.2}, {"pair": "Ir1–Ir1", "distance_Å": 5.89, "neighbours": 2, "spins": "parallel", "J_meV": -2.7}]}, "ground_state": {"method": "r²SCAN+U", "program": "dft", "energy_above_hull_meV_per_atom": 11, "magnetic_order": "antiferromagnetic"}, "notes_on_the_results": {"notes": ["In this calculation it is an insulator, with a gap of 0.45 eV. That is judged on a k-mesh, between whose points so narrow a gap may close. The moments on O1 (0.10 μB), O4 (0.16 μB), O3 (0.25 μB) and O5 (0.12 μB) count as induced, and not as spins. Induced moments are by Hirshfeld's partitioning.", "All of one atom's couplings add up to: Cu +58.7, Ir2 +93.7, Ir1 +31.2 meV. In such a sum each counts as positive where it favours this order. The model fades them out between 7 and 14 Å, and each sum is of the faded ones, though the chief couplings are given whole. In the model, parallel spins lie 44 meV per spin above this order, with the structure held.", "Cooled in UppASD, the model ends in another collinear order, 0.48 meV per spin below this order. That gain is 1.6% of the cooled state's energy. In that state the Ir1–Ir1 pairs at 5.89 Å that are parallel in this order have a mean cosine of −1.00, and the Ir2–Ir1 pairs at 6.59 Å that are parallel in this order have a mean cosine of 0.00.", "In a classical Monte Carlo (UppASD) the cooled state orders at 84 K, against 256 K in mean field. Since that state isn't the collinear order that was calculated, neither of its temperatures is given as a value. Couplings from small turns may not hold so far from the calculated order, so they suggest only that turning some spins would lower it.", "The response is on a k-mesh of 72 points, with a smearing of 0.05 eV.", "With the same couplings, quantum spins that all had one S would have mean-field and Curie–Weiss temperatures (S + 1)/S times as large as these classical ones. But the model's moments differ in size, and if the real spins do too, no such factor holds.", "On Cu, r²SCAN's magnons are probably too high, as Sr₂CuO₂Cl₂'s are by nearly half.", "The remaining notes are on the crystal's structure and ground state.", "The gap with spin–orbit coupling isn't given, since it didn't pass our checks.", "The crystal's relaxation began in space group C2/c with 16 atoms in the primitive cell, and didn't keep that symmetry.", "The crystal has moments on Ir, which has no U, and in our tests on such compounds the gap in r²SCAN+U was typically a third of HSE06's."]}, "run_times": {"this_property": ["r²SCAN single point (32 atoms, 40 k-points, spin-polarised, light settings): 54 s on 16 vCPUs (Intel Xeon).", "r²SCAN single point with exchange couplings (32 atoms, 72 k-points, spin-polarised): 13 min on 16 vCPUs (Intel Xeon).", "UppASD, classical Heisenberg Monte Carlo temperature scan with the model's ground state (8 spins and 898 couplings per cell, supercells of some thousands of spins): 3.0 min on 2 vCPUs (AMD EPYC).", "Together these used 3.8 vCPU-hours."]}}